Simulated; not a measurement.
{"formula": "Cs2PdBr3Cl", "space_group": "Amm2", "property": "refractive index and optical absorption", "method": {"name": "r²SCAN+rVV10 by independent particles, moved to HSE06's gap, without excitons, local fields, phonons or spin–orbit coupling", "program": "dft", "known_error": "In our tests on 54 crystals with direct gaps over 1.2 eV, it missed the refractive index measured below the gap by 3% on average, while Abbe numbers were about a quarter too high, and absorption near the edge was often only half the measured."}, "notes": ["If this gap lies between the filled and the empty d levels of Pd, excitations within that shell can absorb light far below it.", "The onsets share the error of HSE06's gap. We have no test on such crystals, and in our tests on nine compounds of Pd, Pt or Ir without moments, none an oxide, fluoride or chloride, HSE06 missed the measured gap by 0.3 eV on average, either way.", "Coordinates of k are in the reciprocal axes of the conventional cell.", "The remaining notes are on the crystal's structure and ground state.", "In our tests on compounds of Rh, Ir, Pd, Pt or Au with oxygen or a halogen, the gap in r²SCAN+rVV10 was typically 30 to 50% narrower than HSE06's, which may itself be too wide."], "caution": "Some of these results are doubtful; see the notes after them.", "structure": {"cell": {"a": 4.757, "b": 10.505, "c": 11.021}, "sites": [["Cs", "4d", 0, 0.2396, 0], ["Pd", "2b", 0.5, 0, 0.2508], ["Br", "2b", 0.5, 0, 0.4726], ["Br", "4e", 0.5, 0.2343, 0.2503], ["Cl", "2b", 0.5, 0, 0.0389]], "relaxed_in": "r²SCAN+rVV10", "starting_structure": "a calculated one from the Open Quantum Materials Database"}, "values": {"refractive_index_at_long_wavelengths": 1.75, "electronic_permittivity": 3.08, "refractive_index_at_589_nm": 1.81, "refractive_index_at_589_nm_by_polarisation": {"along a": 1.64, "along b": 1.9, "along c": 1.86}, "birefringence_at_long_wavelengths": 0.209, "birefringence_at_589_nm": 0.259, "abbe_number": 19, "onset_of_direct_absorption_at_1_per_μm_eV": 3.68, "onset_above_band_gap_eV": 0.82, "onset_of_direct_absorption_at_10_per_μm_eV": 3.91, "direct_absorption_at_589_nm_per_μm": 0, "efficiency_of_an_ideal_solar_cell_0.5_μm_thick_by_direct_absorption_percent": 1.0}, "ground_state": {"method": "r²SCAN+rVV10", "program": "dft", "energy_above_hull_meV_per_atom": 20, "magnetic_order": "none"}, "notes_on_the_results": {"notes": ["Every transition is moved up by 1.19 eV, which makes the least direct gap 2.86 eV, as in HSE06. That is also its band gap.", "The transition across r²SCAN+rVV10's least direct gap, at the zone-boundary point k = (0, 0, 1), is forbidden or nearly so: its Kane energy 2|p|²/m is under 0.01 eV. The first transition at that point whose mean Kane energy is 1 eV or more lies 1.50 eV higher.", "Direct absorption that is under 1 per μm, but can still matter in a thick piece, begins at the least direct gap of 2.86 eV.", "Some polarisation reaches 1 per μm at 3.54 eV, and at 5.84 eV all of them do, a spread of 2.30 eV. By axis, it is first reached at 5.84 eV along a, 3.67 eV along b and 3.54 eV along c. In between, the strongest absorption falls back to 1.9 per μm, at 4.86 eV.", "Up to 10 eV, the mean ε₂, smoothed by 0.1 eV, has peaks of 2.7 at 4.4 eV, 3.7 at 5.5 eV and 1.1 at 6.7 eV.", "Sunlight (AM1.5G) offers 2.7 mA/cm² above the band gap of 2.86 eV, of which a film 500 nm thick on a mirror, with no reflection at its front, absorbs 0.4. With only the radiative loss of a perfect absorber with that gap, a film's efficiency would be 1.0%.", "Spin–orbit coupling, which is left out, narrows the least direct gap by 0.10 eV, and may move the onsets by as much."]}, "run_times": {"this_property": ["HSE06 single point with band energies (7 atoms, 45 k-points, bands at 5 k-points): 18 s on 16 vCPUs (Intel Xeon).", "r²SCAN+rVV10 single point with independent-particle optics (7 atoms, 64 k-points, 84 bands, k·p interpolation between the k-points): 2.9 min on 4 vCPUs (Intel Xeon).", "r²SCAN+rVV10 single point with independent-particle optics (7 atoms, 64 k-points, 1 k-point for the optics, 21 empty bands): 48 s on 4 vCPUs (Intel Xeon).", "Together these used 20 vCPU-minutes."]}}